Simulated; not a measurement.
{"formula": "RuSiP3O11", "space_group": "R-3c", "property": "dielectric response", "method": {"name": "r²SCAN finite displacements for the vibrations and the Born charges, by forces and Berry phases, and HSE06 perturbation theory for the electronic permittivity, at 0 K, in its magnetic order", "program": "dft", "known_error": "In our tests of this method on magnetic insulators in which HSE06 gave a value, most of them with a U, the electronic permittivity was typically 5% from the measured one (12 crystals, whose mean errors reached 10%), and the static one typically 7% (15, many measured at room temperature, whose mean errors reached 21%), but no tested crystal had a moment on a 4d or 5d metal."}, "notes": ["Perturbation theory here doesn't take r²SCAN with spin, so the electronic permittivity is HSE06's, on the same structure.", "The indices and the reflectance, at normal incidence, hold well below the gap and above the vibrations, and the polarisability is by Clausius and Mossotti's relation.", "Tensors have x along a and y in the plane of a and b, and a Born tensor is that of the atom at its site's listed position, with a row for each direction of the field. An element's sites are numbered in the structure's order.", "The listed frequencies are harmonic, at Γ and transverse, with each degenerate set given once. Stability away from Γ wasn't calculated.", "The remaining notes are on the crystal's structure and ground state.", "r²SCAN can choose the wrong magnetic order, or give one to a crystal that really has none."], "caution": "Some of these results are doubtful; see the notes after them.", "values": {"static_permittivity": 5.37, "electronic_permittivity": 2.86, "ionic_permittivity": 2.51, "refractive_index": 1.69, "principal_refractive_indices": [1.691, 1.691, 1.691], "birefringence": 0.0, "reflectance_below_the_gap": 0.066, "electronic_polarisability_Å3_per_formula_unit": 17.8, "static_permittivity_tensor": [[5.23, 0, 0], [0, 5.23, 0], [0, 0, 5.63]], "electronic_permittivity_tensor": [[2.86, 0, 0], [0, 2.86, 0], [0, 0, 2.86]], "born_charges_e": [{"site": "Ru", "mean": 3.39, "tensor": [[3.49, -0.21, 0], [0.21, 3.49, 0], [0, 0, 3.2]]}, {"site": "Si", "mean": 3.55, "tensor": [[3.74, 0.38, 0], [-0.38, 3.74, 0], [0, 0, 3.18]]}, {"site": "P", "mean": 4.1, "tensor": [[3.65, -0.22, 0.59], [1.19, 4.21, -0.54], [0.07, 0.35, 4.45]]}, {"site": "O1", "mean": -1.69, "tensor": [[-1.19, -0.05, 0], [0.05, -1.19, 0], [0, 0, -2.69]]}, {"site": "O2", "mean": -1.96, "tensor": [[-1.17, 0, 0], [0, -1.03, 0.22], [0, 0.11, -3.69]]}, {"site": "O3", "mean": -1.78, "tensor": [[-1.82, 0.87, -0.11], [0.99, -2.32, -0.08], [0.06, -0.16, -1.2]]}, {"site": "O4", "mean": -1.74, "tensor": [[-1.22, 0.63, 0.24], [1.13, -2.58, -0.71], [0.5, -0.87, -1.4]]}, {"site": "O5", "mean": -1.64, "tensor": [[-1.65, 0.43, 0.66], [0.76, -1.59, -0.91], [0.62, -0.69, -1.68]]}], "infrared_active_frequencies_cm-1": [52, 77, 134, 134, 168, 181, 187, 194, 205, 213, 224, 253, 268, 274, 300, 308, 331, 336, 354, 393, 407, 413, 431, 439, 454, 463, 490, 499, 530, 602, 611, 621, 674, 701, 773, 827, 925, 949, 1028, 1034, 1054, 1075, 1088, 1112, 1130, 1140, 1268, 1301], "permittivity_that_each_adds": [0.0, 0.0, 0.01, 0.0, 0.01, 0.0, 0.16, 0.0, 0.0, 0.01, 0.03, 0.0, 0.13, 0.0, 0.19, 0.01, 0.0, 0.01, 0.11, 0.05, 0.01, 0.01, 0.01, 0.11, 0.15, 0.12, 0.26, 0.02, 0.0, 0.01, 0.04, 0.05, 0.0, 0.01, 0.0, 0.06, 0.01, 0.3, 0.1, 0.03, 0.02, 0.05, 0.01, 0.04, 0.26, 0.06, 0.01, 0.02], "other_optical_frequencies_cm-1": [77, 111, 125, 129, 133, 134, 155, 160, 164, 172, 178, 183, 192, 197, 199, 239, 244, 250, 252, 256, 273, 280, 290, 295, 323, 323, 326, 337, 340, 361, 367, 386, 394, 407, 417, 443, 454, 467, 468, 472, 489, 508, 519, 529, 539, 570, 578, 587, 599, 610, 614, 630, 680, 703, 764, 771, 791, 798, 823, 825, 930, 1019, 1029, 1039, 1073, 1085, 1102, 1117, 1122, 1129, 1149, 1150, 1155, 1157, 1186, 1203, 1271, 1319], "highest_polar_longitudinal_frequency_cm-1": 1328}, "structure": {"cell": {"a": 8.275, "c": 39.4}, "sites": [["Ru", "12c", 0, 0, 0.1588], ["Si", "12c", 0, 0, 0.04], ["P", "36f", 0.0012, 0.2956, 0.2865], ["O", "6b", 0, 0, 0], ["O", "18e", 0.2104, 0, 0.25], ["O", "36f", 0.0484, 0.2048, 0.5532], ["O", "36f", 0.0884, 0.2241, 0.8727], ["O", "36f", 0.096, 0.2315, 0.1891]], "relaxed_in": "r²SCAN", "starting_structure": "a calculated one from the Materials Project"}, "ground_state": {"method": "r²SCAN", "program": "dft", "energy_above_hull_meV_per_atom": 19, "magnetic_order": "antiferromagnetic", "kind_of_order_is_decided_in_this_method": false}, "notes_on_the_results": {"notes": ["Of the 2.51 that the ions add to the mean permittivity, 0.30 comes from the vibration at 949 cm⁻¹ (kinetic energy 78% O and 22% P), 0.26 from that at 490 cm⁻¹ (63% O and 35% P) and 0.26 from that at 1130 cm⁻¹ (58% O and 41% P). The lowest vibration that adds 0.1 or more is at 187 cm⁻¹ (85% O and 11% P), and adds 0.16. The polar vibrations' mean frequency, weighted by what each adds and taken over inverse squares, is 405 cm⁻¹. That leaves out those under 187 cm⁻¹, which together add only 0.03.", "The lowest optical vibration's kinetic energy is 51% O, 30% Ru and 17% P, and the highest one's 78% O and 16% Si.", "Where the gap without exact exchange is narrow or closed, as it is here, HSE06's electronic permittivity can be far off.", "The structure's symmetry forbids piezoelectricity.", "For comparison, the crystal was relaxed again and calculated wholly in PBEsol, with a U of 3.5 eV on Ru. Its volume there is 0.5% larger. Its gap on the k-mesh is then 2.12 eV. That gives a mean electronic permittivity of 3.13 and a static one of 5.65, with the lowest vibration at 49 cm⁻¹. That relaxation, and any run in PBEsol with phonons or Berry phases, count in this record's times, but not in its values.", "The remaining notes are on the crystal's structure and ground state.", "The magnetic order is undecided, since the lowest states are too close to rank with confidence.", "Without a U, the gap in r²SCAN of a compound with moments on an open d shell can be several times too narrow.", "The ground state leaves out spin–orbit coupling, which is strong on Ru, and can change or remove the moments, and with them the order and any gap."]}, "run_times": {"this_property": ["r²SCAN finite-difference Γ-point phonons with their ground state (64 atoms, 64 k-points, spin-polarised): 2.2 h on 16 vCPUs (AMD EPYC).", "r²SCAN single point with Berry-phase polarisation, 33 runs (64 atoms, 5×5×5 k-mesh, spin-polarised): 49 s to 5.9 min each on 16 vCPUs (AMD EPYC), summing to 2.5 h.", "HSE06 single point (64 atoms, 16 k-points, spin-polarised): 2.4 min on 16 vCPUs (AMD EPYC).", "HSE06 DFPT permittivity and Born charges with their ground state (64 atoms, 16 k-points, further k-points of its own for the field's response, spin-polarised): 31 min on 32 vCPUs (AMD EPYC).", "PBEsol+U single point, 3 runs (64 atoms, spin-polarised): from 15 s (16 k-points) to 38 s (64 k-points) on 16 vCPUs (AMD EPYC), summing to 70 s.", "PBEsol+U search for the lowest filling of the orbitals (64 atoms, 4 k-points, spin-polarised, light settings): 1.7 min on 16 vCPUs (AMD EPYC).", "PBEsol+U relaxation (64 atoms, 16 k-points, spin-polarised, 6 steps): 25 s on 16 vCPUs (AMD EPYC).", "PBEsol+U single point with band energies, 2 runs (64 atoms, 64 k-points, spin-polarised): 60 s (bands at 26 k-points) and 70 s (bands at 33 k-points) on 16 vCPUs (AMD EPYC).", "PBEsol+U DFPT Γ-point phonons, permittivity and Born charges with their ground state (64 atoms, 25 k-points, further k-points of its own for the field's response, spin-polarised): 29 min on 16 vCPUs (AMD EPYC).", "Together these used 102 vCPU-hours."]}}